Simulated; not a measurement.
{"fragment": "H2O", "formula": "H2O", "covered_by": "PhEt*, 3 in the cell, or 1.8 a nm²", "abbreviations": {"PhEt": "ethylbenzene, C8H10"}, "face": "Ru(10-15)", "about": "Part of a network of reactions for the thermal atomic layer deposition of Ru on itself. The slab was cut from the crystal at rev-vdW-DF2's lattice (a = 2.711, c = 4.276 Å), and is 7.2 Å thick, with its lowest 50% of atoms held. It has narrow (0001) terraces, between steps of both close-packed sorts. In rev-vdW-DF2's tests of this slab with Cl, CO and an adatom, a finer k-mesh than the energies' moved an energy of adsorption by up to 0.01 eV (0.6%), a wider cell (where the site was the same) by 0.01 eV (0.6%), and more held layers by 0.13 eV (7.0%), where the percentages are of those energies' mean size.", "method": "Plane-wave PAW DFT in our DFT code. rev-vdW-DF2 made the structures and vibrations, from starts that learned potentials proposed, and r²SCAN+rVV10, optB88-vdW and RPBE are single points on those structures. optB88-vdW is close kin to rev-vdW-DF2, so their agreement shows little. RPBE has no dispersion, so it binds large fragments too weakly, to the slab and to each other. A star marks what is adsorbed. Energies are electronic, with no zero-point energy unless they say so. PET-MAD ran with D3 dispersion. The slab is Ru100, with its lowest 50 atoms held, in a cell of 1.69 nm² by 25 Å, with a dipole correction. Its k-mesh is 2×2 shifted for structures and 2×2 shifted for energies, which are extrapolated from a Gaussian smearing of 0.2 eV. Each energy had a search for lower electronic states. rev-vdW-DF2's also tested for a magnet, and the other methods have spin only where it found one. In a bond or a structure the slab's atoms are marked (s) and the layer's (l), and z is from the slab's highest atom under the layer alone. Atoms count as bonded within 1.22 times the sum of their covalent radii plus 0.1 Å, and hollows of different stacking aren't told apart. Wavenumbers are with the slab held still, so by the reduced mass the stretch of a bond to one of its atoms is too low, by up to about half where that atom is much the lighter. The layer is held still too, so the stretch of a heavy atom's bond to one of its light atoms can be several times too low. The layer's copies are spectators, and whatever the equation names is added to them. Every structure has that same count, which stay whole on the slab but are arranged anew, and its energy is taken against the layer alone, as its own search arranged it, which needn't be the lowest way. What is added can squeeze the spectators into the rest of a small cell, which can cost more than on a wide face at this coverage. Only a metal atom that is added, bare or in a complex, may bond to spectators, and not if one of its ligands is their like. Any other bond to one counts as another species, and so as another step. Whether such a layer would form, or last at a process's temperature, isn't tested here.", "the_layer_alone_in_rev-vdW-DF2": {"copies_by_their_bonds": {"C to 1 Ru (×6)": 2, "C to 1 Ru (×5)": 1}}, "known_errors": ["Against 9 binding energies of H, O and small molecules on Ru, Rh and Ir, derived from measurements, the mean absolute error was 0.33 eV (29% of the mean size) in rev-vdW-DF2, 0.49 (43%) in r²SCAN+rVV10, 0.33 (29%) in optB88-vdW and 0.29 (25%) in RPBE. In rev-vdW-DF2, all of them were too strong. RPBE's error is mostly that of NH₃ and two alkanes, which it binds too weakly or not at all. In rev-vdW-DF2, 7 differences between them of over 0.2 eV (0.61 on average) were 25% off, and 100% had the right sign. So rev-vdW-DF2 missed our pass mark (0.2 eV and 25%, with differences under 50% off and 85% right in sign). Trends between faces are barely tested. No measured case had a halogen, a precursor or a large ligand, or was on Mo or a compound.", "That check is of clean faces. Among spectators only two values were checked, water's binding among O on Ru and CO's barrier to burning among O on Rh (with 0.44 of a layer, against the measured 0.5), and the mean absolute error was 0.18 eV (20% of the mean size) in rev-vdW-DF2, 0.33 (37%) in r²SCAN+rVV10, 0.18 (21%) in optB88-vdW and 0.27 (30%) in RPBE. These are too few for a pass.", "A lower arrangement may exist. A fragment that is no step's reactant has seldom had such a start.", "Of 161 random states and tops on covered faces, a search twice as long from another seed found one lower by over 0.1 eV for 29 (18%), by 1.12 eV at most, and only a higher one for 25. It found one for 1 of the 2 that had none.", "In 14 random cases with no spin in the narrower cells, VASP's r²SCAN+rVV10 gave the saddles' heights over their two ends within 0.008 eV of this program's on average (1.0% of their mean size), and 0.04 eV at worst."], "search": "The learned potential PET-MAD relaxed 66 starts, and then 32 changes to the lowest. Another learned potential relaxed the lowest again. DFT relaxed 4 of the proposed structures.", "reaction": "H2O(g) → H2O*", "its_energy_eV": {"covered": {"rev-vdW-DF2": -0.6, "r²SCAN+rVV10": -0.73, "optB88-vdW": -0.62, "RPBE": -0.14, "range": "0.59 eV, 113% of their mean size (0.13 eV without RPBE)", "signs": "agree"}, "clean": {"rev-vdW-DF2": -0.84, "r²SCAN+rVV10": -1.0, "optB88-vdW": -0.83, "RPBE": -0.41}}, "rise_from_the_clean_face_eV": {"rev-vdW-DF2": 0.23, "r²SCAN+rVV10": 0.27, "optB88-vdW": 0.21, "RPBE": 0.26, "range": "0.06 eV, 25% of their mean size (0.06 eV without RPBE)", "signs": "agree"}, "in_rev-vdW-DF2": {"bonded": "O to 1 Ru", "bonded_on_the_clean_face": "O to 1 Ru", "bonds_to_the_slab_Å": {"O1–Ru(s)": [2.32]}, "own_bonds_Å": {"O1–H2": 0.99, "O1–H3": 0.99}, "bader_charge_e": -0.02, "bader_charges_e": {"O1": -1.11, "H2": 0.55, "H3": 0.54}, "work_function_eV": {"the_layer_alone": 3.6, "with_it": 3.58}, "wavenumbers_cm-1": "99 111 210 218 491 557 1529 3389 3457", "to_the_nearest_spectators_Å": ["O1–H(l) 2.90", "O1–H(l) 2.95", "H3–H(l) 2.98"], "structure_Å": "O1 0.00 0.00 2.11; H2 0.23 0.94 1.92; H3 0.84 -0.48 1.93; Ru(s) -0.74 -0.36 -0.05; H(l) -1.18 -2.50 3.00; H(l) -1.65 1.86 3.70; H(l) 3.61 0.63 1.85"}, "notes": ["Some of the clean face's values are from a cell of another width."], "run_times": ["a search for a fragment's layers with the learned potential PET-MAD (190 atoms): 4,506 s on 16 vCPUs (AMD EPYC).", "anneals by molecular dynamics, and relaxations with a learned potential, and not DFT (154 atoms): 36 s on one shared H100.", "relaxations with a learned potential, and not DFT, 2 runs (154 to 157 atoms): 2 s each on one shared H100.", "rev-vdW-DF2 relaxation of a slab in our DFT code, 8 runs (154 to 157 atoms): 574 to 1,350 s each on 16 vCPUs (AMD EPYC, Intel Xeon).", "rev-vdW-DF2 single point on a slab in our DFT code, with a search for lower electronic states, 4 runs (154 to 157 atoms): 62 to 994 s each on 16 vCPUs (AMD EPYC).", "a search for a fragment's poses with the learned potential PET-MAD (103 atoms): 220 s on 16 vCPUs (Intel Xeon).", "a search for a fragment's poses among spectators with the learned potential PET-MAD (157 atoms): 787 s on 16 vCPUs (Intel Xeon).", "r²SCAN+rVV10 single point on a slab in our DFT code, with a search for lower electronic states, 2 runs (154 to 157 atoms): 355 to 461 s each on 16 vCPUs (AMD EPYC).", "optB88-vdW single point on a slab in our DFT code, with a search for lower electronic states, 2 runs (154 to 157 atoms): 121 to 138 s each on 16 vCPUs (AMD EPYC).", "RPBE single point on a slab in our DFT code, with a search for lower electronic states, 2 runs (154 to 157 atoms): 117 to 196 s each on 16 vCPUs (AMD EPYC, Intel Xeon).", "rev-vdW-DF2 force constants of an adsorbate by finite differences in our DFT code (157 atoms): 598 s on 16 vCPUs (AMD EPYC)."]}